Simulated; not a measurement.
{"formula": "Hf3VRh2", "space_group": "P4/mmm", "property": "altermagnetism and spin splitting", "method": {"name": "r²SCAN", "program": "dft", "known_error": "Its classing of a given order agreed with a second analysis for all 137 antiferromagnets in our tests, so it is as sure as the calculated order and structure."}, "notes": ["The values leave out spin–orbit coupling.", "The remaining notes are on the crystal's structure and ground state.", "A non-collinear magnetic order, of which none was calculated, may be lower.", "r²SCAN can give a metal moments that are too large, or that the real one lacks, and can choose the wrong order."], "caution": "The crystal's structure or ground state is in some doubt; see the notes after the results.", "values": {"is_altermagnet": false, "largest_spin_moment_within_a_sphere_μB": 1.92}, "structure": {"cell": {"a": 3.3, "c": 9.654}, "sites": [["Hf", "1a", 0, 0, 0], ["Hf", "2g", 0, 0, 0.3289], ["V", "1d", 0.5, 0.5, 0.5], ["Rh", "2h", 0.5, 0.5, 0.1606]], "relaxed_in": "r²SCAN", "starting_structure": "a calculated one from the Alexandria database"}, "ground_state": {"method": "r²SCAN", "program": "dft", "energy_above_hull_meV_per_atom": 14, "magnetic_order": "antiferromagnetic"}, "notes_on_the_results": {"notes": ["In the calculated order, spins are opposed in 3/4 of the V–V pairs at 3.30 Å and in half at 4.67 Å. The real crystal's pattern can be another.", "It isn't an altermagnet, since a translation takes one spin's atoms to the other's, which makes the two spins' bands the same at every k-point. None of the orders that were searched is one.", "The remaining notes are on the crystal's structure and ground state.", "In its magnetic order, a distortion strains the crystal by up to 1.1% and shifts atoms by up to 0.02 Å, which is averaged out in the structure that is given."]}}